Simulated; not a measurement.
{"formula": "LiBaF3", "space_group": "Pm-3m", "property": "dielectric response", "method": {"name": "r²SCAN perturbation theory, at 0 K", "program": "dft", "known_error": "In our tests against measurements, in r²SCAN, electronic permittivities of main-group and closed-shell compounds were typically 4% too high (65 crystals), and static ones under 20 were 4% off (85, mostly measured at room temperature)."}, "notes": ["The indices and the reflectance, at normal incidence, hold well below the gap and above the vibrations, and the polarisability is by Clausius and Mossotti's relation.", "Tensors have x along a and y in the plane of a and b, and a Born tensor is that of the atom at its site's listed position, with a row for each direction of the field.", "The listed frequencies are harmonic, at Γ and transverse, with each degenerate set given once. Stability away from Γ wasn't calculated.", "The remaining notes are on the crystal's structure and ground state.", "The gap of a halide in r²SCAN is typically 25 to 35% too narrow, by our tests."], "structure": {"cell": {"a": 3.982}, "sites": [["Li", "1a", 0, 0, 0], ["Ba", "1b", 0.5, 0.5, 0.5], ["F", "3d", 0.5, 0, 0]], "relaxed_in": "r²SCAN", "starting_structure": "a calculated one from the Materials Project"}, "values": {"static_permittivity": 13.0, "electronic_permittivity": 2.5, "ionic_permittivity": 10.5, "refractive_index": 1.58, "principal_refractive_indices": [1.582, 1.582, 1.582], "birefringence": 0.0, "reflectance_below_the_gap": 0.051, "electronic_polarisability_Å3_per_formula_unit": 5.03, "static_permittivity_tensor": [[13.0, 0, 0], [0, 13.0, 0], [0, 0, 13.0]], "electronic_permittivity_tensor": [[2.5, 0, 0], [0, 2.5, 0], [0, 0, 2.5]], "born_charges_e": [{"site": "Li", "mean": 1.05}, {"site": "Ba", "mean": 2.73}, {"site": "F", "mean": -1.26, "tensor": [[-1.03, 0, 0], [0, -1.37, 0], [0, 0, -1.37]]}], "infrared_active_frequencies_cm-1": [138, 324, 379], "permittivity_that_each_adds": [9.19, 0.07, 1.26], "other_optical_frequencies_cm-1": [195], "highest_polar_longitudinal_frequency_cm-1": 501}, "measured": ["The measured refractive index is 1.544, on a powder (Swanson et al., NBS Monograph 25, Section 5, 1967).", "An index that is measured with visible or near-infrared light lies above its long-wavelength limit, and the more so the nearer the light is to the gap.", "Measured: refractive index 1.64 (at 193 nm).", "Measured: refractive index 1.544 (at 632.8 nm).", "Measured: static permittivity 11.71 (cubic)."], "ground_state": {"method": "r²SCAN", "program": "dft", "energy_above_hull_meV_per_atom": 0, "magnetic_order": "none"}, "notes_on_the_results": {"notes": ["Of the 10.5 that the ions add to the mean permittivity, 9.19 comes from the vibration at 138 cm⁻¹ (kinetic energy 66% F and 31% Ba) and 1.26 from that at 379 cm⁻¹ (94% Li). The polar vibrations' mean frequency, weighted by what each adds and taken over inverse squares, is 146 cm⁻¹.", "The lowest optical vibration's kinetic energy is 66% F and 31% Ba, and the highest one's 94% Li.", "The structure's symmetry forbids piezoelectricity."]}, "run_times": {"this_property": ["r²SCAN DFPT Γ-point phonons, permittivity and Born charges with their ground state (5 atoms, 128 k-points, further k-points of its own for the field's response): 8 s on 4 vCPUs (AMD EPYC)."]}}